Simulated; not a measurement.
{"formula": "SrCoP", "space_group": "P4/nmm", "property": "magnetic moments under pressure", "method": {"name": "r²SCAN+rVV10, from cells of slightly less and more volume with the shape and atoms relaxed, at 0 K", "program": "dft", "known_error": "In our tests of r²SCAN on three strongly magnetic metals, the net moment's fall with pressure was within 12% of the measured one in two of them, but three times too small in YFe₂, and in 29 crystals whose d ln m/d ln V was 1 or more, another meta-GGA found no magnetic order in half, and typically differed by a factor of two in the rest."}, "notes": ["Its molecules, chains or layers are only weakly bound to one another, so the modulus, and any slope per GPa, is rough.", "The remaining notes are on the crystal's structure and ground state.", "r²SCAN puts the magnetic metals Cr, Fe and Co too low in energy beside many of their compounds, so one that has been made can seem unstable, most of all where that element is among its competing phases.", "r²SCAN+rVV10 can give a metal moments that are too large, or that the real one lacks, and can choose the wrong order."], "caution": "The crystal's structure or ground state is in some doubt; see the notes after the results.", "structure": {"origin_choice": 2, "cell": {"a": 3.812, "c": 8.933}, "sites": [["Sr", "2c", 0.25, 0.25, 0.2941], ["Co", "2a", 0.75, 0.25, 0], ["P", "2c", 0.25, 0.25, 0.8744]], "relaxed_in": "r²SCAN+rVV10", "starting_structure": "a calculated one from the Alexandria database"}, "values": {"log_moment_slope_with_log_volume": 0.94, "hydrostatic_bulk_modulus_GPa": 40.4}, "ground_state": {"method": "r²SCAN+rVV10", "program": "dft", "energy_above_hull_meV_per_atom": 79, "magnetic_order": "ferromagnetic", "kind_of_order_is_decided_in_this_method": false}, "notes_on_the_results": {"notes": ["With 2% less and more volume (steps of 0.02 in ln V), and the shape and atoms relaxed, in the same magnetic order, the pressure changes by +0.86 and −0.76 GPa, which is a bulk modulus of 40.4 GPa. Each 1% of volume changes a by 0.19% and c by 0.63%.", "The integral of the spin density's size, which is 0.24 μB per atom, changes by −1.78% when squeezed and by +1.98% when stretched, so d ln m/d ln V is 0.94. The net moment changes by −0.011 and +0.013 μB per formula unit.", "The remaining notes are on the crystal's structure and ground state.", "An estimate puts this formula's other structure higher. It rests on a stored DFT result in the DFT code's r²SCAN, shifted by a fit to the scale of the DFT code's r²SCAN+rVV10. Only the shift depends on a structure that a learned potential relaxed.", "The magnetic order is undecided, since the lowest states are too close to rank with confidence."]}, "run_times": {"this_property": ["r²SCAN+rVV10 relaxation in a fixed cell, 5 runs (6 atoms, 648 k-points, spin-polarised): from 15 s to 37 s (both of those: 3 steps) on 16 vCPUs (Intel Xeon), summing to 1.9 min."]}}